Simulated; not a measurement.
{"fragment": "AlH3(N(CH3)3)", "formula": "AlC3H12N", "covered_by": "(Cp)*, 3 in the cell, or 1.8 a nm²", "abbreviations": {"Cp": "cyclopentadienyl, C5H5"}, "face": "NiAl(110)", "about": "Part of a network of reactions for the thermal atomic layer deposition of NiAl on itself. The slab was cut from the crystal at rev-vdW-DF2's lattice (a = 2.881 Å), and is 6.2 Å thick, with its lowest 50% of atoms held and Al and Ni outermost. In rev-vdW-DF2 it had the lowest surface energy of 8 endings of 5 low-index faces that aren't polar, each in its smallest cell, at chemical potentials midway between those of the film's equilibria with its two neighbouring solids. In rev-vdW-DF2's tests of this slab with Cl, CO and an adatom, a finer k-mesh than the energies' moved an energy of adsorption by up to 0.02 eV (1.2%), a wider cell (where the site was the same) by 0.01 eV (1.1%), and more held layers by 0.04 eV (2.9%), where the percentages are of those energies' mean size.", "method": "Plane-wave PAW DFT in our DFT code. rev-vdW-DF2 made the structures and vibrations, from starts that learned potentials proposed, and r²SCAN+rVV10, optB88-vdW and RPBE are single points on those structures. optB88-vdW is close kin to rev-vdW-DF2, so their agreement shows little. RPBE has no dispersion, so it binds large fragments too weakly, to the slab and to each other. A star marks what is adsorbed. Energies are electronic, with no zero-point energy unless they say so. PET-MAD ran with D3 dispersion. The slab is Al56Ni56, with its lowest 56 atoms held, in a cell of 1.64 nm² by 27.5 Å, with a dipole correction. Its k-mesh is 2×2 shifted for structures and 3×3 for energies, which are extrapolated from a Gaussian smearing of 0.2 eV. Each energy had a search for lower electronic states. rev-vdW-DF2's also tested for a magnet, and the other methods have spin only where it found one. In a bond or a structure the slab's atoms are marked (s) and the layer's (l), and z is from the slab's highest atom under the layer alone. Atoms count as bonded within 1.22 times the sum of their covalent radii plus 0.1 Å, and hollows of different stacking aren't told apart. Wavenumbers are with the slab held still, so by the reduced mass the stretch of a bond to one of its atoms is too low, by up to about half where that atom is much the lighter. The layer is held still too, so the stretch of a heavy atom's bond to one of its light atoms can be several times too low. The layer's copies are spectators, and whatever the equation names is added to them. Every structure has that same count, which stay whole on the slab but are arranged anew, and its energy is taken against the layer alone, as its own search arranged it, which needn't be the lowest way. What is added can squeeze the spectators into the rest of a small cell, which can cost more than on a wide face at this coverage. Only a metal atom that is added, bare or in a complex, may bond to spectators, and not if one of its ligands is their like. Any other bond to one counts as another species, and so as another step. Whether such a layer would form, or last at a process's temperature, isn't tested here.", "the_layer_alone_in_rev-vdW-DF2": {"copies_by_their_bonds": {"C to 1 Al; C to 1 Al and 1 Ni (×2); C to 1 Ni (×2)": 2, "C to 1 Al (×2); C to 1 Ni": 1}}, "known_errors": ["Against 9 binding energies of H, O and small molecules on Ru, Rh and Ir, derived from measurements, the mean absolute error was 0.33 eV (29% of the mean size) in rev-vdW-DF2, 0.49 (43%) in r²SCAN+rVV10, 0.33 (29%) in optB88-vdW and 0.29 (25%) in RPBE. In rev-vdW-DF2, all of them were too strong. RPBE's error is mostly that of NH₃ and two alkanes, which it binds too weakly or not at all. In rev-vdW-DF2, 7 differences between them of over 0.2 eV (0.61 on average) were 25% off, and 100% had the right sign. So rev-vdW-DF2 missed our pass mark (0.2 eV and 25%, with differences under 50% off and 85% right in sign). Trends between faces are barely tested. No measured case had a halogen, a precursor or a large ligand, or was on Mo or a compound.", "In all 26 whole reactions that were checked against tabulated enthalpies (of metal halides, carbonyls and RuO₄), all four methods put the way from the gaseous precursor to the film too far uphill, by a mean 1.6 to 1.9 eV a molecule (47% to 57% of the mean size). Their spread doesn't show this error, and how it's shared among the steps is unknown.", "That check is of clean faces. Among spectators only two values were checked, water's binding among O on Ru and CO's barrier to burning among O on Rh (with 0.44 of a layer, against the measured 0.5), and the mean absolute error was 0.18 eV (20% of the mean size) in rev-vdW-DF2, 0.33 (37%) in r²SCAN+rVV10, 0.18 (21%) in optB88-vdW and 0.27 (30%) in RPBE. These are too few for a pass.", "A lower arrangement may exist. A fragment that is no step's reactant has seldom had such a start.", "Of 161 random states and tops on covered faces, a search twice as long from another seed found one lower by over 0.1 eV for 29 (18%), by 1.12 eV at most, and only a higher one for 25. It found one for 1 of the 2 that had none.", "In 14 random cases with no spin in the narrower cells, VASP's r²SCAN+rVV10 gave the saddles' heights over their two ends within 0.008 eV of this program's on average (1.0% of their mean size), and 0.04 eV at worst."], "search": "The learned potential PET-MAD relaxed 56 starts, and then 32 changes to the lowest. The starts brought the free molecule down onto the layer or into a hole in it, or took its poses from the clean face, so a lower form may lie behind a barrier. Another learned potential relaxed the lowest again. DFT relaxed 5 of the proposed structures.", "reaction": "AlH3(N(CH3)3)(g) → AlH3(N(CH3)3)*", "its_energy_eV": {"covered": {"rev-vdW-DF2": -1.86, "r²SCAN+rVV10": -2.21, "optB88-vdW": -1.79, "RPBE": -0.79, "range": "1.42 eV, 85% of their mean size (0.42 eV without RPBE)", "signs": "agree"}, "clean": {"rev-vdW-DF2": -1.94, "r²SCAN+rVV10": -2.34, "optB88-vdW": -1.83, "RPBE": -1.05}}, "rise_from_the_clean_face_eV": {"rev-vdW-DF2": 0.09, "r²SCAN+rVV10": 0.14, "optB88-vdW": 0.04, "RPBE": 0.26, "range": "0.22 eV, 166% of their mean size (0.10 eV without RPBE)", "signs": "agree"}, "entrance": "PET-MAD pressed the molecule through the layer onto the slab and lifted it off in several ways, and DFT relaxed only the highest point of the lowest one or two, with the height of its centre held and springs that keep its bonds from stretching far, which can raise it. A point whose layer then moved by over 0.8 Å is passed over, so the easiest way in may be lower. It lay 3.1 Å from the slab, and at -0.40 eV against the free molecule in rev-vdW-DF2. So no clear barrier over the gas was seen, but the potential may hide one further in. The layer moved by up to 0.7 Å in that relaxation, so a point further in may lie higher.", "in_rev-vdW-DF2": {"bonded": "Al to 2 Al and 2 Ni; H to 1 Ni (×2)", "bonded_on_the_clean_face": "Al to 2 Al and 2 Ni; H to 1 Ni (×2)", "bonds_to_the_slab_Å": {"Al1–Ni(s)": [2.39, 2.42], "Al1–Al(s)": [2.91, 3.09], "H16–Ni(s)": [1.56], "H17–Ni(s)": [1.57]}, "own_bonds_Å": {"Al1–N6": 2.11, "C2–N6": 1.48, "N6–C7": 1.48, "N6–C11": 1.49, "Al1–H15": 1.61, "Al1–H16": 1.84, "Al1–H17": 1.83}, "bader_charge_e": 0.35, "bader_charges_e": {"Al1": 2.12, "C2": 0.28, "N6": -1.11, "C7": 0.27, "C11": 0.28}, "work_function_eV": {"the_layer_alone": 3.85, "with_it": 3.21}, "wavenumbers_cm-1": "51 57 65 125 154 166 247 258 268 297 320 328 371 396 418 421 489 572 720 804 909 955 980 982 1030 1080 1085 1211 1219 1229 1382 1388 1421 1423 1430 1438 1450 1452 1463 1553 1584 1765 2896 2925 2929 2984 3007 3009 3015 3039 3043", "to_the_nearest_spectators_Å": ["H15–H(l) 2.17", "H17–H(l) 2.46", "H12–H(l) 3.53"], "structure_Å": "Al1 0.00 0.00 1.98; C2 -0.25 -1.55 4.42; H3 -0.84 -2.29 3.86; H4 -0.89 -0.70 4.68; H5 0.14 -2.02 5.33; N6 0.87 -1.08 3.57; C7 1.72 -2.24 3.21; H8 2.11 -2.72 4.13; H9 1.13 -2.98 2.64; H10 2.56 -1.92 2.59; C11 1.69 -0.11 4.33; H12 2.53 0.22 3.71; H13 1.07 0.76 4.59; H14 2.07 -0.58 5.26; H15 -0.74 0.98 3.02; H16 1.61 0.77 1.51; H17 -1.17 -1.35 1.57; Al(s) -1.18 1.60 -0.15; Al(s) 1.30 -1.82 -0.15; Ni(s) 1.23 0.67 0.00; Ni(s) -1.03 -0.97 0.05; H(l) -1.15 3.02 2.38; H(l) -3.51 -1.29 2.34; H(l) 5.10 2.46 2.81"}, "notes": ["Some of the clean face's values are from a cell of another width."], "run_times": ["a search for a fragment's layers with the learned potential PET-MAD (212 atoms): 7,617 s on 16 vCPUs (AMD EPYC).", "anneals by molecular dynamics, and relaxations with a learned potential, and not DFT (142 atoms): 102 s on one shared H100.", "relaxations with a learned potential, and not DFT, 2 runs (142 to 159 atoms): 1 to 2 s each on one shared H100.", "rev-vdW-DF2 relaxation of a slab in our DFT code, 9 runs (142 to 159 atoms): 175 to 2,116 s each on 16 vCPUs (AMD EPYC, Intel Xeon).", "rev-vdW-DF2 single point on a slab in our DFT code, with a search for lower electronic states, 6 runs (142 to 159 atoms): 84 to 1,213 s each on 16 vCPUs (AMD EPYC, Intel Xeon).", "a search for a fragment's poses with the learned potential PET-MAD (129 atoms): 1,494 s on 16 vCPUs (Intel Xeon).", "a search for a fragment's poses among spectators with the learned potential PET-MAD (159 atoms): 1,911 s on 16 vCPUs (Intel Xeon).", "r²SCAN+rVV10 single point on a slab in our DFT code, with a search for lower electronic states, 4 runs (142 to 159 atoms): 247 to 485 s each on 16 vCPUs (AMD EPYC, Intel Xeon).", "optB88-vdW single point on a slab in our DFT code, with a search for lower electronic states, 4 runs (142 to 159 atoms): 80 to 445 s each on 16 vCPUs (AMD EPYC, Intel Xeon).", "RPBE single point on a slab in our DFT code, with a search for lower electronic states, 4 runs (142 to 159 atoms): 63 to 218 s each on 16 vCPUs (AMD EPYC, Intel Xeon).", "rev-vdW-DF2 force constants of an adsorbate by finite differences in our DFT code, 3 runs (159 atoms): 807 to 2,471 s each on 16 vCPUs (AMD EPYC, Intel Xeon).", "rev-vdW-DF2 relaxation with a molecule's height held in our DFT code, with the learned potential PET-MAD choosing the steps, 2 runs (159 atoms): 180 to 240 s each on 16 vCPUs (AMD EPYC)."]}